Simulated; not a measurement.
{"material": "amorphous SiO₂/largely crystalline HfO₂ with an oxide layer of 75% Dy and 25% B", "family": "dipole layers between amorphous silica and largely crystalline hafnia", "design": {"dopant": "Dy", "codopant": "B", "share": 25}, "added_cations_1e14_per_cm2": {"B": 1.81, "Dy": 5.44}, "method": "Learned potentials made this structure. NEP89 quenched the two films, and PET-MAD relaxed them, and then, with every mass set to 25 u, melted the middle of the stack at 5000 K, held it at 3200 K for 4.5 ps, cooled it to 1400 K in 9 ps and then to 100 K, and relaxed it. r²SCAN in our DFT code at 500 eV (PAW, Γ point, dipole correction) then relaxed it for up to 12 steps, towards 0.12 eV/Å. Atoms tagged 0 stayed where the potentials put them, and those tagged 2 moved as one body. The undoped stacks' and crystalline oxides' values were calculated beforehand in our DFT code, with the same PAW files. A threshold shift is the vacuum step of a blank, which is the same stack with a layer of HfO₂, less this stack's. The learned potential is poor for open 4f shells, so it melted Y in place of Dy, and only the DFT relaxation tells the two apart. There Dy is trivalent, with its 4f electrons held in the core, so their levels are left out of the gap.", "check_against_measurements": "This method missed its check: for six elements, differences between mean shifts were 0.32 V off, where 0.25 was allowed and predicting no change gives 0.44. That supports a large change's direction, and not its size. The other quantities are unchecked. No measured shift was compared for B. Measured with Dy alone, in other stacks: about −0.25 V from a 1 nm cap, of which an unknown share reached the interface (Van Elshocht et al., Journal of Vacuum Science and Technology B 27, 209, 2009).", "limits": "There is no silicon channel, gate metal or fixed charge, and the layer was put at the interface by hand. The potentials have no explicit long-range electrostatics. PET-MAD's energies favour large dipoles more than r²SCAN's do, so it probably exaggerates differences between layers. The slab's free faces can set its gap. The melt's height is fixed by an assumed volume for each oxide, which the added thickness mostly repeats.", "note": "This is one small glass. Its step scatters from glass to glass by 0.6 to 1.2 V, depending on the layer, so only the mean of many is a prediction. A state's shares are as our DFT code divides it among the atoms, and another division would give other shares.", "caution": "Some of these results are doubtful; see the notes after them.", "zero_of_the_shifts": "The blank only adds HfO₂ to HfO₂, which should shift nothing, yet its vacuum step lies 0.26 ± 0.05 V from that of the stack with no layer, for an unknown cause. So the zero of these shifts is unsure by about that much, and those from the blank were mostly more negative than the measured ones. This layer's mean shift is negative from the blank and positive from the stack with no layer, so the calculation doesn't show which way it moves a threshold.", "threshold_shift_of_all_cells_V": {"mean": -0.259, "standard_error": 0.069, "cells": 128, "mean_from_the_stack_with_no_layer": 0.006}, "r2SCAN": {"vacuum_step_hafnia_less_silica_eV": 0.278, "slab_gap_eV": 3.609, "highest_filled_state_shares": {"O": 0.93, "Si": 0.0, "Hf": 0.04, "Dy": 0.03, "B": 0.0}, "lowest_empty_state_shares": {"O": 0.67, "Si": 0.25, "Hf": 0.02, "Dy": 0.04, "B": 0.01}, "threshold_shift_V": -2.136, "largest_force_left_eV_per_angstrom": 0.43, "dopants": {"B": {"effective_coordination_number": 2.95, "oxygen_bond_angstrom": 1.365, "share_of_its_oxygens_on_Si": 0.33, "share_of_its_oxygens_on_Hf": 0.5}, "Dy": {"effective_coordination_number": 5.62, "oxygen_bond_angstrom": 2.269, "share_of_its_oxygens_on_Si": 0.12, "share_of_its_oxygens_on_Hf": 0.83}}, "Si_O_Si_bridges": 46, "oxygens_on_one_Si": 4, "O_O_bonds": 0}, "structure_from_the_learned_potentials": {"cell_angstrom": [10.5, 10.5, 29.0], "elements": "O O Si O Si O O O O O Si Si O O O O O O O Si O O Si O O O O O Si O O O O Si O Si O Si O O Si O O O Si O O O Si O Si Si Si Si Si O O O O O O O O O Si Si Si Si O Si O Si Hf O O O Hf Hf O O O O O O Hf Hf O O O O O O O O O O O O O O O Hf Hf O O Hf Hf O O Hf Hf O O O Hf O O Hf Hf Hf O Hf O O O O O Hf O O Hf Hf O Hf O O O O Hf Hf O O Hf Hf O O Dy O Dy B O Dy Dy O O O O Dy O Dy O O O B", "tags": "00010011011110000011101100110101000001010110010010111111110011111000000011221221212122212111122122222211211112222122112211212112221121111212111211111111111111111111", "positions_angstrom": [[3.497, 2.172, 6.229], [4.709, 10.22, 8.556], [0.591, 2.062, 8.591], [7.477, 2.579, 9.271], [2.102, 1.363, 6.239], [1.678, 7.81, 5.131], [0.622, 2.142, 10.214], [2.669, 5.617, 13.484], [9.574, 1.588, 8.247], [8.595, 0.445, 10.446], [7.05, 4.062, 9.673], [9.586, 5.204, 11.295], [5.862, 4.099, 10.763], [1.025, 2.388, 5.574], [9.637, 4.157, 6.322], [4.038, 8.484, 5.783], [7.383, 0.137, 8.198], [5.687, 0.768, 6.389], [4.391, 7.678, 13.543], [3.544, 5.245, 12.161], [10.423, 6.036, 10.171], [10.448, 8.305, 8.864], [4.626, 1.031, 9.527], [8.322, 4.726, 10.419], [1.365, 6.654, 7.512], [8.922, 6.267, 7.943], [8.337, 7.644, 10.261], [2.367, 8.022, 9.767], [2.509, 8.99, 5.889], [0.525, 0.544, 15.851], [2.26, 10.498, 5.364], [3.195, 3.766, 11.607], [4.19, 7.248, 8.16], [8.236, 1.189, 9.066], [9.948, 6.637, 5.596], [6.011, 10.142, 7.53], [7.526, 5.428, 5.902], [3.837, 7.342, 9.808], [5.747, 3.474, 6.304], [4.892, 8.156, 10.766], [4.978, 2.168, 6.844], [9.156, 6.403, 12.401], [10.371, 3.952, 11.998], [4.911, 2.234, 8.487], [9.001, 5.64, 6.451], [6.803, 7.58, 12.54], [5.216, 6.1, 6.264], [1.629, 1.094, 7.788], [0.388, 2.381, 11.803], [0.963, 3.523, 7.951], [5.287, 8.27, 12.356], [9.495, 7.046, 9.247], [5.761, 0.797, 12.221], [3.235, 2.195, 11.85], [8.309, 7.754, 11.891], [3.553, 6.042, 10.738], [5.368, 9.835, 12.7], [1.781, 1.945, 12.531], [6.573, 4.87, 8.357], [2.074, 9.091, 7.442], [7.296, 0.999, 12.766], [5.832, 0.888, 10.61], [9.811, 1.373, 12.507], [5.105, 5.16, 12.723], [8.645, 0.348, 12.041], [6.244, 4.941, 6.75], [4.938, 7.596, 6.792], [1.471, 7.997, 8.437], [6.199, 8.6, 7.064], [1.042, 6.544, 5.913], [1.518, 5.007, 5.629], [0.704, 3.779, 6.349], [1.065, 2.258, 16.712], [4.806, 5.197, 20.162], [6.406, 6.534, 22.054], [9.906, 4.011, 21.864], [8.142, 1.054, 18.031], [8.156, 5.419, 22.346], [8.151, 9.298, 23.799], [9.726, 7.428, 16.784], [6.406, 4.01, 21.862], [8.184, 10.254, 20.131], [2.905, 6.533, 22.055], [6.981, 7.515, 19.275], [4.655, 5.42, 22.345], [1.154, 0.171, 22.331], [8.158, 6.859, 23.866], [9.471, 9.966, 17.829], [9.904, 1.29, 22.045], [5.526, 3.967, 15.335], [3.06, 2.384, 16.123], [7.181, 1.905, 16.471], [3.318, 0.687, 18.513], [4.653, 9.299, 23.803], [4.655, 6.858, 23.869], [1.082, 5.25, 20.137], [6.402, 9.262, 21.85], [4.653, 4.045, 23.815], [9.905, 6.536, 22.044], [4.653, 1.603, 23.86], [9.906, 9.265, 21.848], [6.406, 8.008, 23.436], [2.744, 7.554, 14.96], [4.638, 0.143, 20.269], [2.905, 9.26, 21.849], [8.169, 6.468, 18.06], [0.836, 6.508, 18.333], [8.153, 5.104, 20.178], [7.819, 2.467, 19.456], [1.154, 5.419, 22.344], [9.906, 8.007, 23.431], [1.156, 4.045, 23.816], [1.154, 1.602, 23.862], [4.475, 8.302, 19.031], [2.905, 8.008, 23.436], [2.904, 1.286, 22.044], [8.805, 9.246, 12.386], [6.546, 3.954, 19.812], [9.905, 2.752, 23.444], [6.405, 2.752, 23.442], [1.636, 3.181, 18.575], [2.926, 4.402, 19.511], [8.154, 4.045, 23.818], [2.836, 6.3, 18.745], [2.903, 4.009, 21.86], [0.744, 7.95, 14.622], [0.758, 3.804, 15.519], [4.653, 0.17, 22.33], [1.15, 6.858, 23.866], [6.404, 1.286, 22.048], [9.967, 9.3, 19.661], [2.844, 9.449, 19.46], [8.155, 1.603, 23.864], [4.94, 6.382, 18.029], [1.137, 10.36, 20.246], [1.676, 6.221, 16.331], [2.552, 9.043, 16.125], [1.154, 9.298, 23.802], [0.524, 9.163, 16.344], [8.155, 0.173, 22.33], [9.722, 7.377, 19.379], [1.29, 8.622, 18.382], [6.284, 9.278, 19.645], [2.905, 2.752, 23.44], [3.331, 1.33, 10.455], [4.034, 4.423, 17.697], [6.123, 6.138, 14.875], [9.843, 5.149, 17.897], [3.013, 4.487, 15.591], [4.268, 1.17, 19.376], [4.578, 1.804, 12.731], [5.018, 2.488, 16.993], [10.244, 5.908, 15.252], [6.596, 7.061, 16.786], [4.768, 2.435, 19.372], [9.82, 2.214, 17.792], [7.112, 3.926, 12.803], [7.551, 3.237, 14.808], [8.163, 5.232, 15.212], [9.947, 3.645, 19.502], [4.21, 6.488, 16.02], [6.345, 0.071, 18.188], [6.583, 4.968, 18.098], [6.075, 4.352, 12.109]]}, "structure_after_r2SCAN": {"cell_angstrom": [10.5, 10.5, 29.0], "elements": "O O Si O Si O O O O O Si Si O O O O O O O Si O O Si O O O O O Si O O O O Si O Si O Si O O Si O O O Si O O O Si O Si Si Si Si Si O O O O O O O O O Si Si Si Si O Si O Si Hf O O O Hf Hf O O O O O O Hf Hf O O O O O O O O O O O O O O O Hf Hf O O Hf Hf O O Hf Hf O O O Hf O O Hf Hf Hf O Hf O O O O O Hf O O Hf Hf O Hf O O O O Hf Hf O O Hf Hf O O Dy O Dy B O Dy Dy O O O O Dy O Dy O O O B", "tags": "00010011011110000011101100110101000001010110010010111111110011111000000011221221212122212111122122222211211112222122112211212112221121111212111211111111111111111111", "positions_angstrom": [[3.497, 2.172, 6.229], [4.709, 10.22, 8.556], [0.591, 2.062, 8.591], [7.477, 2.567, 9.158], [2.102, 1.363, 6.239], [1.678, 7.81, 5.131], [0.607, 2.151, 10.213], [2.575, 5.413, 13.138], [9.574, 1.588, 8.247], [8.606, 0.434, 10.431], [7.067, 4.019, 9.624], [9.585, 5.171, 11.227], [5.906, 3.906, 10.705], [1.025, 2.388, 5.574], [9.637, 4.157, 6.322], [4.038, 8.484, 5.783], [7.383, 0.137, 8.198], [5.687, 0.768, 6.389], [4.316, 7.55, 13.268], [3.526, 5.07, 11.894], [10.441, 6.014, 10.131], [10.448, 8.305, 8.864], [4.634, 1.012, 9.51], [8.346, 4.692, 10.334], [1.365, 6.654, 7.512], [8.922, 6.267, 7.943], [8.352, 7.622, 10.238], [2.369, 7.994, 9.765], [2.509, 8.99, 5.889], [0.577, -0.027, 15.152], [2.26, 10.498, 5.364], [3.214, 3.593, 11.305], [4.19, 7.248, 8.16], [8.236, 1.189, 9.066], [9.948, 6.637, 5.596], [6.011, 10.142, 7.53], [7.526, 5.428, 5.902], [3.845, 7.326, 9.765], [5.747, 3.474, 6.304], [4.93, 8.137, 10.658], [4.978, 2.168, 6.844], [9.17, 6.348, 12.357], [10.356, 3.944, 11.977], [4.911, 2.234, 8.487], [9.001, 5.64, 6.451], [6.808, 7.455, 12.433], [5.216, 6.1, 6.264], [1.629, 1.094, 7.788], [0.388, 2.372, 11.812], [0.963, 3.523, 7.951], [5.323, 8.193, 12.245], [9.51, 7.038, 9.236], [5.775, 0.728, 12.173], [3.21, 2.059, 11.75], [8.318, 7.708, 11.865], [3.616, 5.929, 10.522], [5.509, 9.738, 12.642], [1.782, 1.895, 12.486], [6.573, 4.87, 8.357], [2.074, 9.091, 7.442], [7.307, 1.012, 12.713], [5.857, 0.862, 10.566], [9.792, 1.366, 12.487], [5.039, 4.979, 12.554], [8.652, 0.313, 12.023], [6.244, 4.941, 6.75], [4.938, 7.596, 6.792], [1.471, 7.997, 8.437], [6.199, 8.6, 7.064], [1.042, 6.544, 5.913], [1.518, 5.007, 5.629], [0.704, 3.779, 6.349], [0.983, 1.766, 15.928], [4.863, 4.483, 19.44], [6.486, 5.811, 21.322], [9.986, 3.288, 21.132], [8.127, 0.391, 17.391], [8.236, 4.695, 21.614], [8.231, 8.575, 23.067], [9.705, 6.948, 16.107], [6.486, 3.286, 21.13], [8.219, 9.539, 19.426], [2.985, 5.81, 21.323], [6.807, 6.638, 18.677], [4.735, 4.696, 21.614], [1.234, -0.552, 21.599], [8.238, 6.136, 23.134], [9.607, 9.475, 17.208], [9.984, 0.567, 21.314], [5.63, 3.405, 14.833], [2.966, 1.878, 15.306], [7.006, 1.236, 15.922], [3.637, 0.194, 17.584], [4.733, 8.576, 23.071], [4.735, 6.135, 23.137], [1.104, 4.54, 19.442], [6.482, 8.539, 21.118], [4.733, 3.322, 23.083], [9.985, 5.813, 21.312], [4.733, 0.88, 23.128], [9.986, 8.542, 21.116], [6.486, 7.285, 22.704], [2.865, 7.15, 14.7], [4.683, -0.555, 19.495], [2.985, 8.536, 21.117], [8.199, 5.813, 17.33], [0.852, 5.855, 17.774], [8.243, 4.392, 19.443], [7.956, 1.768, 18.844], [1.234, 4.696, 21.612], [9.986, 7.283, 22.699], [1.236, 3.322, 23.084], [1.234, 0.879, 23.13], [4.481, 7.667, 18.309], [2.985, 7.285, 22.704], [2.984, 0.562, 21.312], [8.782, 9.211, 12.363], [6.623, 3.251, 19.082], [9.985, 2.029, 22.712], [6.485, 2.028, 22.71], [1.606, 2.513, 17.816], [2.939, 3.717, 18.837], [8.234, 3.322, 23.086], [2.889, 5.626, 18.152], [2.983, 3.286, 21.128], [0.965, 7.577, 14.159], [0.718, 3.36, 14.774], [4.733, -0.554, 21.598], [1.23, 6.134, 23.134], [6.484, 0.563, 21.316], [10.041, 8.644, 19.021], [2.898, 8.909, 18.296], [8.234, 0.88, 23.132], [5.027, 5.756, 17.559], [1.31, 9.72, 19.456], [1.69, 5.709, 15.828], [2.637, 8.546, 16.073], [1.234, 8.574, 23.07], [0.49, 8.65, 15.843], [8.235, -0.551, 21.598], [9.61, 6.752, 18.69], [1.168, 7.889, 17.818], [6.334, 8.502, 18.966], [2.985, 2.029, 22.708], [3.292, 1.15, 10.39], [4.008, 3.714, 17.066], [6.26, 5.596, 14.473], [9.932, 4.556, 17.214], [3.012, 4.024, 15.068], [4.51, 0.506, 18.621], [4.541, 1.675, 12.632], [4.875, 1.822, 16.29], [10.33, 5.47, 14.644], [6.609, 6.635, 16.273], [5.058, 1.742, 18.672], [9.63, 1.756, 16.808], [7.191, 4.049, 12.728], [7.691, 2.804, 14.65], [8.258, 4.838, 15.116], [9.961, 2.98, 18.766], [4.281, 5.902, 15.529], [6.492, -0.818, 17.445], [6.63, 4.28, 17.374], [6.106, 4.247, 12.019]]}, "notes_on_the_results": {"known_limit": "Where our DFT code holds a lanthanide's 4f shell in the core, it uses pslibrary's PAW files with an added f projector. That projector was set by agreement with VASP, so a repeat in VASP isn't wholly independent. "}, "run_times": ["melt and quench of 2 cells with the learned potential PET-MAD, 64 runs (164 atoms): 3,274 to 5,510 s each on 4 vCPUs (AMD EPYC).", "r²SCAN relaxation in our DFT code, 128 runs (164 atoms): 138 to 979 s each on 16 vCPUs (AMD EPYC, Intel Xeon).", "HSE06 single point in our DFT code, 4 runs (164 atoms): 504 to 807 s each on 16 vCPUs (AMD EPYC)."]}